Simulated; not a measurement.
{"formula": "NiRhB", "space_group": "Fdd2", "property": "Bader charges", "method": {"name": "r²SCAN, with Bader's analysis of the density", "program": "our DFT code", "known_error": "In our tests on over 100 crystals, our DFT code's and VASP's mean charges of an element differed by 0.01 e in the median, and by about 0.3 e at most, in perchlorates, where our DFT code's match a calculation with all the electrons."}, "notes": ["A Bader charge is not an oxidation state: in a salt it's usually smaller, and in an alloy it also counts how the atoms share the space.", "Our own script averages the atoms' charges, and gives any maximum of the density on a bond between two like atoms of a non-metal or metalloid to those atoms.", "Electrons between the atoms, as in an electride, count as an atom's unless the density has a maximum there."], "structure": {"cell": {"a": 8.318, "b": 9.635, "c": 6.463}, "sites": [["Ni", "16b", 0.0732, 0.1156, 0], ["Rh", "16b", 0.0322, 0.1336, 0.4336], ["B", "16b", 0.0425, 0.2218, 0.7174]], "relaxed_in": "r²SCAN", "starting_structure": "a calculated one from the Alexandria database"}, "values": {"mean_charges_e": {"Ni": 0.18, "Rh": -0.23, "B": 0.04}, "mean_basin_volumes_Å3": {"Ni": 11.3, "Rh": 14.2, "B": 6.9}}, "ground_state": {"method": "r²SCAN", "program": "our DFT code", "energy_above_hull_meV_per_atom": 59, "magnetic_order": "none"}, "notes_on_the_results": {"notes": ["The remaining notes are on the crystal's structure and ground state.", "Another structure of this formula, one from Alexandria in space group C2/m, lies 17 meV per atom below the crystal."]}, "run_times": {"this_property": ["Our DFT code, r²SCAN single point with Bader charges (12 atoms, 720 k-points): 27 s on 16 vCPUs (Intel Xeon)."]}}